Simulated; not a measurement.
{"title": "Selective deposition: MoO₂Cl₂ [dichlorodioxomolybdenum] on a layer of the inhibitor SiMe₂(nBu)(NMe₂) [butyl(dimethylamino)dimethylsilane] on amorphous Al₂O₃ with 7.2 OH per nm²", "layer": {"each_molecule_binds_by": "SiMe₂(nBu)(NMe₂) + H* → SiC₆H₁₅* + C₂H₇N", "molecules_in_the_full_cell": 3, "molecules_per_nm2": 2.7, "note": "The layer is taken as given here, whether or not it would form and last at a process's temperature."}, "notation": "A star marks what is bound to the surface, and an inhibitor's group is written as its formula in square brackets.", "series": [{"series": "Selective deposition: MoO₂Cl₂ [dichlorodioxomolybdenum] on a layer of SiMe₂(nBu)(NMe₂) [butyl(dimethylamino)dimethylsilane] on each surface", "what_changes": "the surface"}, {"series": "Selective deposition: each precursor on a layer of SiMe₂(nBu)(NMe₂) [butyl(dimethylamino)dimethylsilane] on amorphous Al₂O₃ with 7.2 OH per nm²", "what_changes": "the precursor"}, {"series": "Selective deposition: MoO₂Cl₂ [dichlorodioxomolybdenum] on a layer of each inhibitor on amorphous Al₂O₃ with 7.2 OH per nm²", "what_changes": "the inhibitor"}], "method": {"slab": "The slab was cut from a glass that the learned potential PET-MAD-S 1.6 quenched from the melt, and that r²SCAN+rVV10 relaxed to zero stress. Its lower part is held, and carries three split water molecules. That potential placed the water, and annealed the slab, and r²SCAN+rVV10 then chose among several forms. Learned potentials proposed the layer's packing. For this record DFT relaxed all but the 52 held atoms of the slab's 174 (Al₃₆Si₃C₁₈H₅₆O₆₁), in a periodic cell of 10.36 by 10.70 Å at 90° (1.11 nm²) that is 32.5 Å high. Those atoms and that height are the full layer's.", "dft": "Plane-wave PAW DFT, with a cutoff of 540 eV (around which the plane waves fade out), the Γ point alone, Gaussian smearing of 0.01 eV and a dipole correction. Each gas is one molecule in a box, at the same cutoff. Structures were converged on r²SCAN+rVV10's own forces, to 0.05 eV/Å, or at worst 0.1, unless a doubt says otherwise, by our optimiser, in which a learned potential only chooses the next point. Each energy is then a single point with a search for lower electronic states, magnetic ones included. The values in HSE06-D3(BJ), optB88-vdW, rev-vdW-DF2 and ωB97M-V are such single points on r²SCAN+rVV10's structures, and not those methods' own minima or saddles.", "search": "The structures were proposed by the potential PET-MAD (PET-MAD-S 1.6, learned from r²SCAN without spin), with D3(BJ) added. For binding, the whole precursor was dropped on the layer from up to 32 starts, and the lowest were briefly annealed with the layer. A reaction's own start counts as bound too, unless the potential's way in to it has a hump that would hinder it. A lower start behind such a hump is noted, or listed as a reaction if it binds by over 1.8 eV. Each search's energies count from the lowest, in DFT, of a few forms of the layer alone, among them any lower one that it had itself made. These reactions were searched, unless a note says otherwise: up to three sorts with the face itself, at the roomiest places that the layer leaves, and the likeliest of a few sorts of attack on the inhibitor. For each, the precursor was lowered into the layer from up to 32 starts, held with its bonds half made, and annealed. The lowest structures were climbed to saddles, or scanned along those bonds. Where the top was low, the precursor was also drawn back out by stages, to look for a higher point on its way in. DFT then converged the best path's top and its products, but didn't follow the path between them. A saddle has a negative curvature in DFT along the reacting bonds, and may have soft unstable motions besides. Where none was reached, the top is a structure that springs held, without the springs' energy, which can lie above or below the true saddle. Where the way in has a top too, the values are for the one whose free energy at 500 K is estimated to be higher, and each rate takes whichever is higher by its own method and temperature. A second learned potential also annealed some of the best structures, and its structure is used where DFT found that clearly lower. A lower pose or path, or another reaction altogether, may exist.", "states": "All of these are r²SCAN+rVV10's, unless a key names another method. An atom's number is its place in the cell, and a bonded neighbour is any atom within about 1.3 times the sum of the covalent radii, which at a saddle can be a mere contact. Energies count from the surface before the step, with any arriving gas far away. A slab's gap and edges are those of the whole thin slab at its k-points, surface states and underside included, so they aren't the material's own. The dipole is the whole cell's, and is positive where its positive end is on top. The room above a site is the mean distance to the inhibitors' nearest heavy atom from points 1.5, 3 and 4.5 Å above it, each counted up to 6 Å. Positions are those of the precursor and the atoms that hold it, with the vacuum along +z.", "rates": "Rates are by transition-state theory, from each named method's energies on r²SCAN+rVV10's structures, with a value for each temperature. The spread is the range of the methods' logarithms. rev-vdW-DF2 and optB88-vdW are close kin, so their agreement shows little. Gases are ideal, with their translation, rigid rotation, symmetry number and spin. Calculated vibrations are r²SCAN+rVV10's harmonic ones, of the whole molecule and of the surface's light atoms that it engages. A small imaginary one counts as real, and any under 50 cm⁻¹ is raised to that. Estimated vibrations come from a rule of ours, which turns a gas's rigid motions into soft vibrations and is fitted to calculated ones, so their prefactors are only typical ones. On 919 calculated states, most of them outside that fit, it misses the free energy's thermal part by 12% on average (about 13-fold in a rate at 280 °C), and by far more with bulky ligands, so it's shifted to match a like calculated state where there is one. Every site is taken to cover 0.2 nm², to match the calculated one, to ignore its neighbours and to trap each molecule that strikes it while it's empty. Desorption follows from that by detailed balance. “At once” marks a constant over kT/h, about 10¹³ s⁻¹, where this theory fails and no spread is given. A reaction's rate is how fast an unreacted site is converted for good, if that were its only reaction. A product can fall back until its by-product leaves, or until a further step uses it up, which is assumed to take a second. Only the time that a site spends unreacted is counted, so a rate can exceed that step's. The rate includes the wait for a molecule, so it can't exceed the collisions, and methods that all reach that limit may still differ on the barrier. Tunnelling, other conformers and a weakly bound molecule's free gliding are left out, so the spread isn't the whole error. These are single steps on an ideal face, and not rates of growth."}, "known_errors": ["This method's transition states missed our check against measurements: r²SCAN+rVV10 put 18 of 19, mostly of small molecules on silicon and metals, lower against the gas than experiments do, and was off by 0.38 eV on average (76% of their mean size, or 3.7 decades in a rate at 250 °C), and rev-vdW-DF2 by 0.30 eV (59%). A second check judged r²SCAN+rVV10's mean errors by pass marks that we fixed beforehand. Its measurements are mostly of small molecules, and its desorptions mostly of weakly bound ones, near 200 K. The 55 free-energy barriers to desorption from metals were 22% off, mostly too high, which passes, but is no better than guessing one value for all (rev-vdW-DF2 was 30% off, mostly too low, and misses). Without Au and Ag r²SCAN+rVV10's error is 32%, which would miss. The 31 on bare oxides and graphite were 18% off, which passes (rev-vdW-DF2 was 29% off, and misses). The 20 prefactors of desorption were 1.5 decades off, mostly too high, which only just passes, but is no better than guessing one value for all. The 16 free-energy barriers to a first reaction on metals were 26% off, mostly too low, which misses (rev-vdW-DF2 was 26% off, mostly too low, and misses). The 14 free-energy barriers to a layer's decomposition on metals were 51% off, mostly too high, which misses, and is no better than guessing one value for all (rev-vdW-DF2 was 50% off, and misses). The worst was four times too high, in a perfect layer that left its fragments no free site, and 3 more layers gave no value. The 10 chances that a precursor reacts at a collision were 4.2 decades off, too high in 8, which misses, and is no better than guessing one value for all (rev-vdW-DF2 was 4.0 decades off, too high in 8, and misses). About half of those references are our estimates from the dose that saturates a face, whereas the calculation is for its best site. The 12 chances that H₂ or CH₄ reacts at a collision with a metal were 1.6 decades off, too high in 12, which passes (rev-vdW-DF2 was 1.0 decades off, too high in 10, and passes). The 43 full layers' densities were 27% off, which misses. On metals the outcome was right for 42 of 43 molecules that react on heating, and 18 of 27 that leave whole, which misses. Another 5 of its slowest cases hadn't ended. No rate was checked for a precursor of Mo, Ru or Hf, on a native oxide, or for any precursor on a layer.", "The layer is one packing in a small periodic cell, on an ideal slab, and a missing molecule repeats in every cell. A real layer has a range of gaps, and boundaries and dirt, and can spread aside to make room. A co-reactant can also change it, as by hydrolysing a silane's remaining ligands. So these numbers don't say whether a real film grows. No barrier in a layer has been checked against a measurement.", "Forty cases on layers were searched again, from another seed and with twice the effort. In r²SCAN+rVV10, 76 bound states moved by 0.06 eV on average (5% of the binding), and three were lower by 0.2 to 0.9 eV. 126 reactions' tops moved by 0.15 eV (13% of their mean distance from the gas's level): 12 were lower by 0.2 to 1.3 eV, and 14 higher by 0.2 to 1.0. So the fastest rate at 250 °C moved over a hundredfold on 17 of 75 faces. Both searches share their potentials and their rules for sites, and can miss the same path.", "Outside the rates, energies are electronic ones, extrapolated to no smearing, with no zero-point, thermal or entropy terms and no spin–orbit coupling. They hold for this slab and coverage, and the slab's size wasn't varied for this case.", "These are calculated steps on ideal slabs, and no forecast of whether or where a film grows, even where the methods agree. A rule that we built on such steps called 22 of 50 published cases of selective deposition rightly (44%), where always saying “no selectivity” gets 25.", "The Al₂O₃ slab isn't in its lowest form. The values here count from the slab as it was prepared, unless they say otherwise."], "doubts": ["This is one patch of 1.1 nm² of one glass, whose sites differ from each other and from other patches'."], "on_the_full_layer": {"the_layer_alone": {"room_above_the_roomiest_site_Å": 3.1, "gap_eV": {"r²SCAN+rVV10": 4.01, "HSE06-D3(BJ)": 4.85}, "band_edges_from_the_vacuum_eV": {"r²SCAN+rVV10": {"highest_filled": -6.3, "lowest_empty": -2.29}, "HSE06-D3(BJ)": {"highest_filled": -6.92, "lowest_empty": -2.06}}, "dipole_e_Å": -0.35}, "binding": {"value": {"quantity": "adsorption energy of the whole precursor, which is negative where it binds", "eV": {"r²SCAN+rVV10": -0.47, "HSE06-D3(BJ)": -0.55, "optB88-vdW": -0.57, "rev-vdW-DF2": -0.37, "ωB97M-V": -0.5}, "agreement": "The slab's 5 methods with dispersion agree on the sign, and span 0.20 eV, or 43% of r²SCAN+rVV10's value."}, "held_by": "no bond or hydrogen bond, going by distances", "shortest_distances_Å": {"its Mo to an inhibitor's H": 3.23}, "height_of_its_Mo_above_the_undisturbed_layer's_highest_heavy_atom_Å": -0.2, "bader_charge_of_the_bound_molecule_e": -0.02}, "reactions": [{"sort": "exchange of its Cl with the face's O–H", "equation": "O–H* + MoO₂Cl₂ → O–MoO₂Cl* + HCl"}, {"sort": "an attack across the Si–O bond that anchors the inhibitor", "equation": "O–[C₆H₁₅Si]* + MoO₂Cl₂ → O–MoOCl₂(O[C₆H₁₅Si])*", "outcome": "DFT converged a saddle. On the way in between the inhibitors, the potential found no hump that lay above both its own top of the reaction and a level 1.1 eV under the gas.", "doubts": ["Some of these results are doubtful; see the notes after them."], "values": [{"quantity": "energy of the saddle, from the layer and the gas apart", "eV": {"r²SCAN+rVV10": 0.72, "HSE06-D3(BJ)": 0.65, "optB88-vdW": 0.73, "rev-vdW-DF2": 0.91, "ωB97M-V": 0.7}, "agreement": "The slab's 5 methods with dispersion agree on the sign, and span 0.26 eV, or 36% of r²SCAN+rVV10's value."}, {"quantity": "barrier, from the bound precursor to the saddle", "eV": {"r²SCAN+rVV10": 1.2, "HSE06-D3(BJ)": 1.21, "optB88-vdW": 1.29, "rev-vdW-DF2": 1.28, "ωB97M-V": 1.2}, "agreement": "The slab's 5 methods with dispersion span 0.09 eV, or 8% of r²SCAN+rVV10's value."}, {"quantity": "reaction energy with all the products on the surface, from the layer and the gas apart", "eV": {"r²SCAN+rVV10": -0.72, "HSE06-D3(BJ)": -0.79, "optB88-vdW": -0.71, "rev-vdW-DF2": -0.55, "ωB97M-V": -0.62}, "agreement": "The slab's 5 methods with dispersion agree on the sign, and span 0.24 eV, or 33% of r²SCAN+rVV10's value."}], "states": [{"state": "the reaction's top", "energy_eV": 0.72, "lengths_Å": {"Si153–O176": 3.16, "Mo175–O107": 2.89, "Si153–O107": 1.65}, "height_of_its_Mo_above_the_undisturbed_layer's_highest_heavy_atom_Å": -4.3, "bonded_neighbours_Å": {"O107": "Si153 1.65, Al73 1.81", "Si153": "O107 1.65, C158 1.87, C154 1.88, C165 1.89", "Mo175": "O176 1.68, O177 1.68, Cl178 2.24, Cl179 2.34", "O176": "Mo175 1.68"}, "bader_charges_e": {"O107": -1.65, "Si153": 3.04, "Mo175": 2.47, "O176": -0.76}, "gap_eV": {"r²SCAN+rVV10": 1.5, "HSE06-D3(BJ)": 2.4}, "dipole_e_Å": -0.27}, {"state": "the products on the surface", "energy_eV": -0.72, "lengths_Å": {"Si153–O176": 1.69, "Mo175–O107": 1.78, "Si153–O107": 3.6}, "height_of_its_Mo_above_the_undisturbed_layer's_highest_heavy_atom_Å": -4.2, "bonded_neighbours_Å": {"O107": "Mo175 1.78, Al73 1.87", "Si153": "O176 1.69, C158 1.86, C154 1.86, C165 1.87", "Mo175": "O177 1.68, O107 1.78, O176 1.84, Cl178 2.33, Cl179 2.49", "O176": "Si153 1.69, Mo175 1.84"}, "bader_charges_e": {"O107": -1.15, "Si153": 3.02, "Mo175": 2.64, "O176": -1.3}, "gap_eV": {"r²SCAN+rVV10": 1.9, "HSE06-D3(BJ)": 2.86}, "dipole_e_Å": -0.44}], "notes_on_the_results": {"doubts": ["Its saddle wasn't followed down to the reactants and the products."]}}], "rates": {"celsius": [250, 400, 550], "gas_pressure_Pa": 10, "log10_collisions_with_a_site_per_second": [4.2, 4.2, 4.1], "the_whole_molecule": {"vibrations": "estimated", "entropy_of_adsorption_J_per_mol_K_at_400_C_and_1_bar": -163, "desorption": {"log10_rate_constant_per_second": {"r²SCAN+rVV10": ["at once", "at once", "at once"], "rev-vdW-DF2": ["at once", "at once", "at once"], "optB88-vdW": [12.3, "at once", "at once"], "HSE06-D3(BJ)": [12.5, "at once", "at once"], "ωB97M-V": [13.0, "at once", "at once"]}}, "log10_share_of_sites_taken_if_it_did_not_react": {"r²SCAN+rVV10": [-9.0, -9.8, -10.3], "rev-vdW-DF2": [-10.0, -10.6, -10.9], "optB88-vdW": [-8.1, -9.1, -9.7], "HSE06-D3(BJ)": [-8.3, -9.2, -9.8], "ωB97M-V": [-8.8, -9.7, -10.2], "spread": [1.9, 1.5, 1.2]}}, "reactions": [{"equation": "O–H* + MoO₂Cl₂ → O–MoO₂Cl* + HCl"}, {"equation": "O–[C₆H₁₅Si]* + MoO₂Cl₂ → O–MoOCl₂(O[C₆H₁₅Si])*, where the inhibitor's group is in square brackets", "note": "By r²SCAN+rVV10 at 400 °C its product mostly falls back, so its rate rests on the assumed further step, and would be higher if that is quicker.", "vibrations": "calculated and estimated", "over_its_transition_state_from_the_bound_molecule": {"log10_prefactor_per_second_at_400_C": 11.4, "arrhenius_activation_energy_eV_at_400_C": {"r²SCAN+rVV10": 1.19, "rev-vdW-DF2": 1.27, "optB88-vdW": 1.28, "HSE06-D3(BJ)": 1.2, "ωB97M-V": 1.19}, "log10_rate_constant_per_second": {"r²SCAN+rVV10": [0.0, 2.5, 4.2], "rev-vdW-DF2": [-0.8, 1.9, 3.6], "optB88-vdW": [-0.9, 1.8, 3.6], "HSE06-D3(BJ)": [-0.1, 2.5, 4.1], "ωB97M-V": [0.0, 2.5, 4.1], "spread": [0.9, 0.7, 0.6]}}, "log10_reverse_rate_constant_per_second": {"r²SCAN+rVV10": [-1.2, 2.0, 4.0], "rev-vdW-DF2": [-1.3, 1.9, 4.0], "optB88-vdW": [-1.2, 2.0, 4.1], "HSE06-D3(BJ)": [-1.2, 2.0, 4.1], "ωB97M-V": [-0.1, 2.9, 4.8], "spread": [1.2, 1.0, 0.8]}, "log10_rate_of_first_reaching_its_product_per_site_per_second": {"r²SCAN+rVV10": [-9.0, -7.3, -6.1], "rev-vdW-DF2": [-10.8, -8.7, -7.3], "optB88-vdW": [-9.1, -7.3, -6.1], "HSE06-D3(BJ)": [-8.4, -6.8, -5.7], "ωB97M-V": [-8.8, -7.1, -6.0], "spread": [2.4, 1.9, 1.6]}, "log10_rate_per_site_per_second_if_it_were_the_only_reaction": {"r²SCAN+rVV10": [-9.1, -9.3, -10.2], "rev-vdW-DF2": [-10.8, -10.6, -11.2], "optB88-vdW": [-9.1, -9.3, -10.2], "HSE06-D3(BJ)": [-8.4, -8.8, -9.8], "ωB97M-V": [-9.1, -10.0, -10.8], "spread": [2.4, 1.8, 1.4]}}]}}, "on_the_layer_with_one_molecule_missing": {"the_layer_alone": {"room_above_the_roomiest_site_Å": 3.8, "gap_eV": {"r²SCAN+rVV10": 4.06, "HSE06-D3(BJ)": 4.92}, "band_edges_from_the_vacuum_eV": {"r²SCAN+rVV10": {"highest_filled": -6.23, "lowest_empty": -2.17}, "HSE06-D3(BJ)": {"highest_filled": -6.86, "lowest_empty": -1.94}}, "dipole_e_Å": -0.27}, "binding": {"doubts": ["Some of these results are doubtful; see the notes after them."], "value": {"quantity": "adsorption energy of the whole precursor, which is negative where it binds", "eV": {"r²SCAN+rVV10": -1.01, "HSE06-D3(BJ)": -1.15, "optB88-vdW": -0.98, "rev-vdW-DF2": -0.74, "ωB97M-V": -1.07}, "agreement": "The slab's 5 methods with dispersion agree on the sign, and span 0.41 eV, or 41% of r²SCAN+rVV10's value."}, "held_by": "bonding of its Mo to the face's O and hydrogen bonding of its O to the face's H", "shortest_distances_Å": {"its O to the face's H": 2.06, "its Mo to the face's O": 2.17}, "height_of_its_Mo_above_the_undisturbed_layer's_highest_heavy_atom_Å": -1.5, "bader_charge_of_the_bound_molecule_e": -0.14, "changes_among_the_surface's_own_bonds": "O69–H107 formed, and O79–H107 parted", "notes_on_the_results": {"doubts": ["A proton of the surface has already moved in the bound state, from which no path was searched, so a barrier from it is an upper limit, and a rate that waits on it a lower one.", "The search met a form of the layer that lies 0.16 eV below the one that it was given, and its energies count from that."]}}, "reactions": [{"sort": "exchange of its Cl with the face's O–H", "equation": "O–H* + MoO₂Cl₂ → O–MoO₂Cl* + HCl", "outcome": "DFT converged a saddle, which in the learned potential leads from the whole precursor to the products. On the way in between the inhibitors, the potential found no hump that lay above both its own top of the reaction and a level 1.1 eV under the gas.", "values": [{"quantity": "energy of the saddle, from the layer and the gas apart", "eV": {"r²SCAN+rVV10": -0.2, "HSE06-D3(BJ)": -0.28, "optB88-vdW": -0.13, "rev-vdW-DF2": 0.1, "ωB97M-V": -0.16}, "agreement": "The slab's 5 methods with dispersion disagree on the sign, and span 0.38 eV, or 190% of r²SCAN+rVV10's value."}, {"quantity": "barrier, from the bound precursor to the saddle", "eV": {"r²SCAN+rVV10": 0.81, "HSE06-D3(BJ)": 0.87, "optB88-vdW": 0.85, "rev-vdW-DF2": 0.84, "ωB97M-V": 0.91}, "agreement": "The slab's 5 methods with dispersion span 0.10 eV, or 12% of r²SCAN+rVV10's value."}, {"quantity": "reaction energy with all the products on the surface, from the layer and the gas apart", "eV": {"r²SCAN+rVV10": -0.6, "HSE06-D3(BJ)": -0.82, "optB88-vdW": -0.65, "rev-vdW-DF2": -0.41, "ωB97M-V": -0.67}, "agreement": "The slab's 5 methods with dispersion agree on the sign, and span 0.41 eV, or 68% of r²SCAN+rVV10's value."}, {"quantity": "reaction energy with its last product in the gas, from the layer and the gas apart", "eV": {"r²SCAN+rVV10": -0.35, "HSE06-D3(BJ)": -0.58, "optB88-vdW": -0.37, "rev-vdW-DF2": -0.2, "ωB97M-V": -0.42}, "agreement": "The slab's 5 methods with dispersion agree on the sign, and span 0.38 eV, or 109% of r²SCAN+rVV10's value."}], "states": [{"state": "the reaction's top", "energy_eV": -0.2, "lengths_Å": {"H104–Cl158": 1.46, "Mo154–O103": 1.93, "O103–H104": 1.32, "Mo154–Cl158": 2.92}, "height_of_its_Mo_above_the_undisturbed_layer's_highest_heavy_atom_Å": -2.4, "other_changes_among_the_surface's_own_bonds": "O69–H107 formed, and O79–H107 parted", "bonded_neighbours_Å": {"O103": "Al84 1.76, Mo154 1.93", "H104": "Cl158 1.46", "Mo154": "O156 1.68, O155 1.70, O103 1.93, Cl157 2.27, Cl158 2.92", "Cl158": "H104 1.46, Mo154 2.92"}, "bader_charges_e": {"O103": -1.33, "H104": 0.5, "Mo154": 2.59, "Cl158": -0.56}, "gap_eV": {"r²SCAN+rVV10": 2.48, "HSE06-D3(BJ)": 3.45}, "dipole_e_Å": -0.65}, {"state": "the products on the surface", "energy_eV": -0.6, "lengths_Å": {"H104–Cl158": 1.29, "Mo154–O103": 1.8, "O103–H104": 4.71, "Mo154–Cl158": 4.2}, "height_of_its_Mo_above_the_undisturbed_layer's_highest_heavy_atom_Å": -1.8, "other_changes_among_the_surface's_own_bonds": "O69–H107 formed, and O79–H107 parted", "bonded_neighbours_Å": {"O103": "Al84 1.75, Mo154 1.80", "H104": "Cl158 1.29", "Mo154": "O156 1.68, O155 1.72, O103 1.80, Cl157 2.26", "Cl158": "H104 1.29"}, "bader_charges_e": {"O103": -1.26, "H104": 0.33, "Mo154": 2.6, "Cl158": -0.34}, "gap_eV": {"r²SCAN+rVV10": 2.65, "HSE06-D3(BJ)": 3.6}, "dipole_e_Å": -0.71}, {"state": "the surface without what leaves", "energy_eV": -0.35, "lengths_Å": {"Mo154–O103": 1.81}, "height_of_its_Mo_above_the_undisturbed_layer's_highest_heavy_atom_Å": -1.9, "other_changes_among_the_surface's_own_bonds": "O69–H107 formed, and O79–H107 parted", "bonded_neighbours_Å": {"O103": "Al84 1.76, Mo154 1.81", "Mo154": "O156 1.68, O155 1.71, O103 1.81, Cl157 2.27"}, "bader_charges_e": {"O103": -1.26, "Mo154": 2.6}, "gap_eV": {"r²SCAN+rVV10": 2.75, "HSE06-D3(BJ)": 3.7}, "dipole_e_Å": -0.52}], "positions_Å": {"the reaction's top": "Al84 7.84 10.83 15.60; O103 8.47 10.09 17.07; H104 7.94 9.91 18.27; Mo154 10.27 10.09 17.79; O155 10.59 8.42 17.82; O156 11.25 10.67 16.56; Cl157 11.36 10.83 19.63; Cl158 8.08 9.82 19.72"}, "notes_on_the_results": {"doubts": ["The search met a form of the layer that lies 0.16 eV below the one that it was given, and its energies count from that."]}}, {"sort": "an attack across the Si–O bond that anchors the inhibitor", "equation": "O–[C₆H₁₅Si]* + MoO₂Cl₂ → O–MoOCl₂(O[C₆H₁₅Si])*", "outcome": "DFT converged a saddle. On the way in between the inhibitors, the potential found no hump that lay above both its own top of the reaction and a level 1.1 eV under the gas.", "doubts": ["Some of these results are doubtful; see the notes after them."], "values": [{"quantity": "energy of the saddle, from the layer and the gas apart", "eV": {"r²SCAN+rVV10": 0.2, "HSE06-D3(BJ)": 0.15, "optB88-vdW": 0.23, "rev-vdW-DF2": 0.38, "ωB97M-V": 0.18}, "agreement": "The slab's 5 methods with dispersion agree on the sign, and span 0.23 eV, or 115% of r²SCAN+rVV10's value."}, {"quantity": "barrier, from the bound precursor to the saddle", "eV": {"r²SCAN+rVV10": 1.21, "HSE06-D3(BJ)": 1.31, "optB88-vdW": 1.21, "rev-vdW-DF2": 1.12, "ωB97M-V": 1.24}, "agreement": "The slab's 5 methods with dispersion span 0.19 eV, or 16% of r²SCAN+rVV10's value."}, {"quantity": "reaction energy with all the products on the surface, from the layer and the gas apart", "eV": {"r²SCAN+rVV10": -1.31, "HSE06-D3(BJ)": -1.36, "optB88-vdW": -1.22, "rev-vdW-DF2": -1.02, "ωB97M-V": -1.31}, "agreement": "The slab's 5 methods with dispersion agree on the sign, and span 0.34 eV, or 26% of r²SCAN+rVV10's value."}], "states": [{"state": "the reaction's top", "energy_eV": 0.2, "lengths_Å": {"Si110–O155": 2.13, "Mo154–O106": 2.04, "Si110–O106": 1.91}, "height_of_its_Mo_above_the_undisturbed_layer's_highest_heavy_atom_Å": -1.6, "other_changes_among_the_surface's_own_bonds": "O69–H107 formed, and O79–H107 parted", "bonded_neighbours_Å": {"O106": "Al75 1.84, Si110 1.91, Mo154 2.04", "Si110": "C115 1.87, C122 1.89, C111 1.90, O106 1.91, O155 2.13", "Mo154": "O156 1.68, O155 1.74, O106 2.04, Cl157 2.28, Cl158 2.39", "O155": "Mo154 1.74, Si110 2.13"}, "bader_charges_e": {"O106": -1.48, "Si110": 2.97, "Mo154": 2.56, "O155": -0.94}, "gap_eV": {"r²SCAN+rVV10": 1.66, "HSE06-D3(BJ)": 2.62}, "dipole_e_Å": -0.49}, {"state": "the products on the surface", "energy_eV": -1.31, "lengths_Å": {"Si110–O155": 1.69, "Mo154–O106": 1.79, "Si110–O106": 3.31}, "height_of_its_Mo_above_the_undisturbed_layer's_highest_heavy_atom_Å": -1.6, "other_changes_among_the_surface's_own_bonds": "O69–H107 formed, and O79–H107 parted", "bonded_neighbours_Å": {"O106": "Al75 1.79, Mo154 1.79", "Si110": "O155 1.69, C111 1.86, C115 1.86, C122 1.87", "Mo154": "O156 1.68, O106 1.79, O155 1.84, Cl157 2.34, Cl158 2.44", "O155": "Si110 1.69, Mo154 1.84"}, "bader_charges_e": {"O106": -1.18, "Si110": 3.02, "Mo154": 2.64, "O155": -1.28}, "gap_eV": {"r²SCAN+rVV10": 1.97, "HSE06-D3(BJ)": 2.92}, "dipole_e_Å": -0.45}], "notes_on_the_results": {"doubts": ["Its saddle wasn't followed down to the reactants and the products.", "The search met a form of the layer that lies 0.16 eV below the one that it was given, and its energies count from that."]}}], "rates": {"celsius": [250, 400, 550], "gas_pressure_Pa": 10, "log10_collisions_with_a_site_per_second": [4.2, 4.2, 4.1], "the_whole_molecule": {"vibrations": "estimated", "entropy_of_adsorption_J_per_mol_K_at_400_C_and_1_bar": -198, "desorption": {"log10_prefactor_per_second_at_400_C": 18.3, "arrhenius_activation_energy_eV_at_400_C": {"r²SCAN+rVV10": 1.0, "rev-vdW-DF2": 0.72, "optB88-vdW": 0.96, "HSE06-D3(BJ)": 1.14, "ωB97M-V": 1.05}, "log10_rate_constant_per_second": {"r²SCAN+rVV10": [8.6, 10.8, 12.2], "rev-vdW-DF2": [11.3, 12.8, "at once"], "optB88-vdW": [9.0, 11.1, 12.4], "HSE06-D3(BJ)": [7.3, 9.8, 11.3], "ωB97M-V": [8.1, 10.4, 11.8], "spread": [4.0, 3.0, null]}}, "log10_share_of_sites_taken_if_it_did_not_react": {"r²SCAN+rVV10": [-4.4, -6.7, -8.0], "rev-vdW-DF2": [-7.1, -8.7, -9.7], "optB88-vdW": [-4.8, -6.9, -8.2], "HSE06-D3(BJ)": [-3.1, -5.6, -7.2], "ωB97M-V": [-3.9, -6.2, -7.7], "spread": [4.0, 3.1, 2.5]}}, "reactions": [{"equation": "O–H* + MoO₂Cl₂ → O–MoO₂Cl* + HCl", "vibrations": "calculated and estimated", "over_its_transition_state_from_the_bound_molecule": {"log10_prefactor_per_second_at_400_C": 13.2, "arrhenius_activation_energy_eV_at_400_C": {"r²SCAN+rVV10": 0.82, "rev-vdW-DF2": 0.85, "optB88-vdW": 0.85, "HSE06-D3(BJ)": 0.88, "ωB97M-V": 0.91}, "log10_rate_constant_per_second": {"r²SCAN+rVV10": [5.4, 7.1, 8.2], "rev-vdW-DF2": [5.1, 6.9, 8.0], "optB88-vdW": [5.0, 6.8, 8.0], "HSE06-D3(BJ)": [4.8, 6.7, 7.9], "ωB97M-V": [4.4, 6.4, 7.6], "spread": [1.0, 0.7, 0.6]}}, "log10_reverse_rate_constant_per_second": {"r²SCAN+rVV10": [8.9, 9.9, 10.5], "rev-vdW-DF2": [7.8, 9.0, 9.8], "optB88-vdW": [7.8, 9.0, 9.8], "HSE06-D3(BJ)": [7.5, 8.8, 9.6], "ωB97M-V": [7.9, 9.1, 9.8], "spread": [1.4, 1.1, 0.9]}, "desorption_of_its_by_product": "at once", "log10_chance_that_a_colliding_molecule_reacts_before_it_leaves": {"r²SCAN+rVV10": [-3.3, -3.7, -3.9], "rev-vdW-DF2": [-6.2, -6.0, -5.8], "optB88-vdW": [-4.0, -4.2, -4.4], "HSE06-D3(BJ)": [-2.5, -3.1, -3.4], "ωB97M-V": [-3.7, -4.0, -4.2], "spread": [3.7, 2.9, 2.4]}, "log10_rate_per_site_per_second_if_it_were_the_only_reaction": {"r²SCAN+rVV10": [0.9, 0.4, 0.2], "rev-vdW-DF2": [-2.0, -1.8, -1.7], "optB88-vdW": [0.2, -0.1, -0.2], "HSE06-D3(BJ)": [1.7, 1.1, 0.7], "ωB97M-V": [0.5, 0.1, -0.1], "spread": [3.7, 2.9, 2.4]}}, {"equation": "O–[C₆H₁₅Si]* + MoO₂Cl₂ → O–MoOCl₂(O[C₆H₁₅Si])*, where the inhibitor's group is in square brackets", "note": "By r²SCAN+rVV10 at 400 °C its product mostly falls back, so its rate rests on the assumed further step, and would be higher if that is quicker.", "vibrations": "estimated", "over_its_transition_state_from_the_bound_molecule": {"log10_prefactor_per_second_at_400_C": 13.2, "log10_rate_constant_per_second": {"r²SCAN+rVV10": [1.0, 3.7, 5.5], "rev-vdW-DF2": [1.9, 4.4, 6.0], "optB88-vdW": [1.0, 3.7, 5.5], "HSE06-D3(BJ)": [0.1, 3.0, 4.9], "ωB97M-V": [0.7, 3.5, 5.3], "spread": [1.8, 1.4, 1.1]}}, "log10_rate_per_site_per_second_if_it_were_the_only_reaction": {"r²SCAN+rVV10": [-3.4, -4.5, -6.2], "rev-vdW-DF2": [-5.2, -6.6, -8.0], "optB88-vdW": [-3.7, -5.1, -6.8], "HSE06-D3(BJ)": [-3.0, -4.1, -5.9], "ωB97M-V": [-3.2, -4.4, -6.2], "spread": [2.2, 2.5, 2.1]}}]}}, "run_times": ["annealing of the layer with the learned potential PET-MAD and D3(BJ), 2 runs (153 to 174 atoms): 1,058 to 1,173 s each on 16 vCPUs (AMD EPYC).", "search for the precursor's poses on the layer with the learned potential PET-MAD and D3(BJ), 2 runs (158 to 179 atoms): 1,074 to 1,163 s each on 16 vCPUs (AMD EPYC).", "search for the precursor's reaction in the layer with the learned potential PET-MAD and D3(BJ), 4 runs (158 to 179 atoms): 3,583 to 6,805 s each on 16 vCPUs (AMD EPYC).", "r²SCAN+rVV10 relaxation of a molecule in the DFT code, with the learned potential PET-MAD choosing the steps, 2 runs (2 to 5 atoms): 15 to 22 s each on 8 vCPUs (AMD EPYC).", "r²SCAN+rVV10 single point of a molecule in the DFT code, with a search for lower electronic states, 2 runs (2 to 5 atoms): 16 to 33 s each on 8 vCPUs (AMD EPYC).", "r²SCAN+rVV10 relaxation, with the learned potential PET-MAD choosing the steps, 25 runs (153 to 179 atoms): 41 to 305 s each on 16 vCPUs (AMD EPYC, Intel Xeon).", "anneals by molecular dynamics, and relaxations with a learned potential, and not DFT, 8 runs (158 to 179 atoms): 145 to 245 s each on one shared H100.", "r²SCAN+rVV10 single point, with a search for lower electronic states, 16 runs (153 to 179 atoms): 41 to 219 s each on 16 vCPUs (AMD EPYC, Intel Xeon).", "r²SCAN+rVV10 search for a saddle in the DFT code, with the learned potential PET-MAD choosing the steps, 7 runs (158 to 179 atoms): 109 to 377 s each on 16 vCPUs (AMD EPYC, Intel Xeon).", "rev-vdW-DF2 single point, with a search for lower electronic states, 2 runs (153 to 174 atoms): 42 to 47 s each on 16 vCPUs (AMD EPYC, Intel Xeon).", "optB88-vdW single point, with a search for lower electronic states, 2 runs (153 to 174 atoms): 44 to 78 s each on 16 vCPUs (AMD EPYC, Intel Xeon).", "HSE06-D3(BJ) single point, with a search for lower electronic states, 2 runs (153 to 174 atoms): 166 to 512 s each on 16 vCPUs (AMD EPYC, Intel Xeon).", "ωB97M-V single point, with a search for lower electronic states, 2 runs (153 to 174 atoms): 735 to 1,520 s each on 16 vCPUs (Intel Xeon).", "rev-vdW-DF2 single point of a molecule in the DFT code, with a search for lower electronic states, 2 runs (2 to 5 atoms): 15 to 16 s each on 8 vCPUs (AMD EPYC).", "optB88-vdW single point of a molecule in the DFT code, with a search for lower electronic states, 2 runs (2 to 5 atoms): 11 to 15 s each on 8 vCPUs (AMD EPYC).", "HSE06-D3(BJ) single point of a molecule in the DFT code, with a search for lower electronic states, 2 runs (2 to 5 atoms): 14 to 23 s each on 8 vCPUs (AMD EPYC).", "ωB97M-V single point of a molecule in the DFT code, with a search for lower electronic states, 2 runs (2 to 5 atoms): 35 to 38 s each on 8 vCPUs (AMD EPYC).", "rev-vdW-DF2 single points on 6 structures in the DFT code, with a search for lower electronic states (179 atoms): 603 s on 16 vCPUs (AMD EPYC).", "optB88-vdW single points on 6 structures in the DFT code, with a search for lower electronic states (179 atoms): 372 s on 16 vCPUs (Intel Xeon).", "HSE06-D3(BJ) single points on 6 structures in the DFT code, with a search for lower electronic states (179 atoms): 3,337 s on 16 vCPUs (Intel Xeon).", "ωB97M-V single points on 6 structures in the DFT code, with a search for lower electronic states (179 atoms): 4,623 s on 16 vCPUs (AMD EPYC).", "r²SCAN+rVV10 force constants by finite differences in the DFT code, 4 runs (153 to 179 atoms): 319 to 1,431 s each on 16 vCPUs (AMD EPYC, Intel Xeon).", "r²SCAN+rVV10 force constants by finite differences in the DFT code (5 atoms): 143 s on 8 vCPUs (AMD EPYC).", "r²SCAN+rVV10 held relaxation, with the learned potential PET-MAD choosing the steps (158 atoms): 57 s on 16 vCPUs (AMD EPYC).", "rev-vdW-DF2 single points on 8 structures in the DFT code, with a search for lower electronic states (158 atoms): 435 s on 16 vCPUs (Intel Xeon).", "optB88-vdW single points on 8 structures in the DFT code, with a search for lower electronic states (158 atoms): 339 s on 16 vCPUs (AMD EPYC).", "HSE06-D3(BJ) single points on 8 structures in the DFT code, with a search for lower electronic states (158 atoms): 3,314 s on 16 vCPUs (Intel Xeon).", "ωB97M-V single points on 8 structures in the DFT code, with a search for lower electronic states (158 atoms): 15,693 s on 16 vCPUs (Intel Xeon)."]}